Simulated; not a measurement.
{"formula": "Ta2C", "space_group": "P-3m1", "property": "core-level binding energy in X-ray photoemission", "of": {"line": "Ta 4f7/2"}, "method": {"name": "HSE06 without the valence electrons' spin–orbit coupling, with a core electron lifted to the Fermi level on one atom in a supercell of 54 atoms, and the valence electrons relaxed (ΔSCF)", "program": "dft", "known_error": "In our tests without moments, this calculation in HSE06 put 15 measured lines of elements past Ti too low by 0.4 to 2.8 eV, so only differences between one element's crystals should be set against measurements."}, "notes": ["By the DFT code's own estimate, its PAW data for the atom with the hole could move these energies by up to 0.25 eV.", "The energies are the calculation's own, with no measured line to set their scale. In the supercell, the DFT code's search for a lower state of the electrons was off. Satellites, vibrations and surfaces are left out."], "caution": "The crystal's structure or ground state is in some doubt; see the notes after the results.", "values": {"binding_energy_from_the_fermi_level_eV": 22.65, "counted_from": "the Fermi level"}, "structure": {"cell": {"a": 3.11, "c": 4.943}, "sites": [["Ta", "2d", "1/3", "2/3", 0.2534], ["C", "1a", 0, 0, 0]], "relaxed_in": "r²SCAN", "starting_structure": "a measured one from the Crystallography Open Database"}, "ground_state": {"method": "r²SCAN", "program": "dft", "energy_above_hull_meV_per_atom": 0, "magnetic_order": "none"}, "notes_on_the_results": {"notes": ["The same calculation in plain r²SCAN gives 23.23 eV. Part of that difference is the core's own, and alike in all of the element's crystals.", "The remaining notes are on the crystal's structure and ground state.", "Learned potentials relaxed some other structures of this formula and put them higher, and DFT didn't calculate them, so one may still be lower."]}, "run_times": {"this_property": ["HSE06 single point (3 atoms, 864 k-points): 30 s on 16 vCPUs (AMD EPYC).", "HSE06 ΔSCF core-level binding energy from a ground state and a spin-polarised core-hole run (54 atoms, 48 k-points): 28 min on 32 vCPUs (Intel Xeon).", "r²SCAN single point (3 atoms, 864 k-points): 6 s on 4 vCPUs (AMD EPYC).", "r²SCAN ΔSCF core-level binding energy from a ground state and a spin-polarised core-hole run (54 atoms, 48 k-points): 1.8 min on 16 vCPUs (AMD EPYC).", "Together these used 16 vCPU-hours."]}}